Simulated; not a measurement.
{"formula": "RbF", "space_group": "Pm-3m", "property": "refractive index and optical absorption", "method": {"name": "r²SCAN by independent particles, moved to HSE06's gap, without excitons, local fields, phonons or spin–orbit coupling", "program": "dft", "known_error": "In our tests on 54 crystals with direct gaps over 1.2 eV, it missed the refractive index measured below the gap by 3% on average, while Abbe numbers were about a quarter too high, and absorption near the edge was often only half the measured."}, "notes": ["The onsets rest on HSE06's gap, which is too narrow in such halides, and leave out excitons, which lower a real edge and so take back part of that error. In our tests on five, that gap lay from 1.5 eV under the measured edge of absorption to 0.3 above it.", "The remaining notes are on the crystal's structure and ground state.", "A real form can lie above another if it is made at high pressure or temperature. DFT can also misrank two forms, as r²SCAN puts rutile above anatase, and hcp Co above bcc.", "The gap of a halide in r²SCAN is typically 25 to 35% too narrow, by our tests."], "structure": {"cell": {"a": 3.376}, "sites": [["Rb", "1a", 0, 0, 0], ["F", "1b", 0.5, 0.5, 0.5]], "relaxed_in": "r²SCAN", "starting_structure": "a calculated one from the Materials Project"}, "values": {"refractive_index_at_long_wavelengths": 1.5, "electronic_permittivity": 2.24, "refractive_index_at_589_nm": 1.51, "abbe_number": 97, "onset_of_direct_absorption_at_1_per_μm_eV": 8.42, "onset_above_band_gap_eV": 0.01, "onset_of_direct_absorption_at_10_per_μm_eV": 9.5, "direct_absorption_at_589_nm_per_μm": 0, "efficiency_of_an_ideal_solar_cell_0.5_μm_thick_by_direct_absorption_percent": 0.0}, "measured": ["Measured on RbF (Fm-3m): electronic permittivity 1.96.", "Measured on RbF (Fm-3m): electronic permittivity 1.9 (table mostly at 300 K).", "Measured on RbF (cubic, Fm-3m): refractive index 1.396 (at 589 nm).", "Measured on RbF (NaCl type, Fm-3m): refractive index 1.398 (at 589 nm, 291 K).", "Measured on RbF (Fm-3m): refractive index 1.398 (at 589.3 nm, immersion method)."], "ground_state": {"method": "r²SCAN", "program": "dft", "energy_above_hull_meV_per_atom": 52, "magnetic_order": "none"}, "notes_on_the_results": {"notes": ["Every transition is moved up by 1.14 eV, which makes the least direct gap 8.40 eV, as in HSE06. That is also its band gap.", "The transition across r²SCAN's least direct gap, at Γ, is allowed: its Kane energy 2|p|²/m is 6.25 eV, as a mean over polarisations. That is summed over the 3 transitions within about 0.03 eV of the lowest.", "Up to 15 eV, the mean ε₂, smoothed by 0.1 eV, has a peak of 3.0 at 11.5 eV.", "The remaining notes are on the crystal's structure and ground state.", "The crystal lies 52 meV per atom above another structure of this formula, a measured one (COD 9008708) in space group Fm-3m."]}, "run_times": {"this_property": ["HSE06 single point with band energies (2 atoms, 128 k-points, bands at 1 k-point): 5 s on 16 vCPUs (AMD EPYC).", "r²SCAN single point with independent-particle optics (2 atoms, 500 k-points, 18 bands, k·p interpolation between the k-points): 9 s on 4 vCPUs (AMD EPYC).", "r²SCAN single point with independent-particle optics (2 atoms, 500 k-points, 1 k-point for the optics, 7 empty bands): 3 s on 4 vCPUs (AMD EPYC).", "Together these used 2.1 vCPU-minutes."]}}